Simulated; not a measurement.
{"formula": "La2HfO5", "space_group": "Pnma", "property": "large polarons", "method": {"name": "r²SCAN, by Fröhlich's model and Feynman's solution of it, from the band masses, the Born charges and the vibrations at Γ", "program": "dft", "known_error": "In our tests on six simple semiconductors and halides, the electrons' coupling lay within 20% of the value that follows from measurements in five (listed by Devreese, arXiv:cond-mat/0004497) and was half of it in CuCl (whose measured phonon we took from memory), and holes, edges of d or f bands and compounds of Pb, Bi or Po weren't tested."}, "notes": ["Spin–orbit coupling is left out. Where an edge is made of the levels of Hf, other than s levels, it can change that carrier's mass severalfold, and the other values change with the mass.", "Masses are in electron masses, at the polar phonons' energy from each band edge, and α is the Fröhlich coupling. The model leaves out short-range forces, which can trap a carrier whatever its α.", "Here k is in the reciprocal vectors of the cell that is given.", "The remaining notes are on the crystal's structure and ground state.", "The gap in r²SCAN is typically 20 to 30% too narrow, by our tests."], "values": {"electron_frohlich_coupling": 2.16, "electron_polaron_binding_meV": 140, "electron_polaron_mass_m_e": 0.94, "hole_frohlich_coupling": null, "hole_polaron_binding_meV": null, "hole_polaron_mass_m_e": null, "mean_longitudinal_polar_phonon_meV": 63}, "structure": {"cell": {"a": 11.179, "b": 3.945, "c": 11.897}, "sites": [["La", "4c", 0.1101, 0.25, 0.2212], ["La", "4c", 0.1324, 0.25, 0.5629], ["Hf", "4c", 0.179, 0.25, 0.8821], ["O", "4c", 0.0118, 0.25, 0.8403], ["O", "4c", 0.2304, 0.25, 0.046], ["O", "4c", 0.2642, 0.25, 0.3857], ["O", "4c", 0.2632, 0.25, 0.7327], ["O", "4c", 0.4966, 0.25, 0.1023]], "relaxed_in": "r²SCAN", "starting_structure": "a calculated one from the Materials Project"}, "ground_state": {"method": "r²SCAN", "program": "dft", "energy_above_hull_meV_per_atom": 30, "magnetic_order": "none"}, "notes_on_the_results": {"notes": ["ε∞ is 3.93 and ε₀ is 14.9, and 1/ε∞ − 1/ε₀, as a mean over directions, is 0.187. The longitudinal polar modes that screen most lie between 42 and 81 meV.", "Electrons, at Γ: the conductivity mass is 0.62, and α uses ⟨√m⟩² = 0.59. Summed over the polar modes, α is 2.16, and with a mean phonon of 63 meV the length √(ħ/2mω) is 10.1 Å. The polaron is bound by 140 meV, and its mass is 0.94.", "Holes, at a point near k = (0.29, 0.31, 0): the conductivity mass is 4.1, and α uses ⟨√m⟩² = 4.8, over 2 bands. Summed over the polar modes, α is 6.15, and with a mean phonon of 62 meV the length √(ħ/2mω) is 3.6 Å. The polaron is bound by 431 meV, and its mass is 77. With the band's anisotropy, the coupling adds to the polaron's mass, to first order, as α = 8.34 would in a round band. The bands' mixing, which is left out, would make the polaron heavier. By direction and band, the masses run from about 2.2 to 93 or more, so one mass stands for them only roughly. The polaron's binding and mass are unsure, since so strongly coupled a carrier may well trap itself and hop, which a large polaron's model doesn't describe. Another valley at Γ, 0.05 eV further from the gap, is left out. None of these numbers for the holes counts as a value, since in some directions their band turns back short of the energy at which its mass is fitted, so that the fitted masses jump from one direction to the next.", "Each band within 0.12 eV of an edge is calculated out to 0.4 Å⁻¹ from it, and interpolated smoothly between the calculated directions. The conductivity mass is from the carriers' mean squared speed in those bands, by Boltzmann's weights. Their kT is set to two fifths of the phonons' energy, so that a parabolic band's current would be carried at that energy.", "For the coupling and the range of masses, a band is taken as a parabola in each direction, which understates α and the polaron's mass where it flattens further out. Where it doesn't reach the phonons' energy, the parabola is fitted where it comes nearest to that, and is rough. In the coupling, a split-off band counts by its Boltzmann factor at 300 K, or is left out if it's over 0.04 eV away and flat in some direction. A polaron's mass is the conductivity mass times the factor that Feynman's whole solution gives for the ellipsoid that best fits its band."]}, "run_times": {"this_property": ["r²SCAN DFPT Γ-point phonons, permittivity and Born charges with their ground state (32 atoms, 20 k-points, further k-points of its own for the field's response): 2.5 min on 16 vCPUs (AMD EPYC).", "r²SCAN single point with band energies, 2 runs (32 atoms, 20 k-points): 37 s (bands at 56 k-points) and 48 s (bands at 197 k-points) on 16 vCPUs (AMD EPYC).", "r²SCAN single point with band energies, 3 runs (32 atoms, 20 k-points): from 21 s (bands at 1 k-point) to 26 s (bands at 4 k-points) on 4 vCPUs (AMD EPYC), summing to 69 s.", "Together these used 67 vCPU-minutes."]}}